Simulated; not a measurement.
{"formula": "CsBC3ClF9", "space_group": "P2_13", "property": "relaxed structure and formation energy", "method": {"name": "r²SCAN", "program": "dft", "known_error": "On oxides and halides in our tests, it missed measured formation enthalpies by 0.07 eV per atom and volumes by 1% on average. Its competing phases and elements may have used any of our builds. Put on one zero, their energies agreed within 0.13 meV per atom in nine of ten, but about one magnetic run in fifty ended in another state."}, "notes": ["The hull is built from a list of measured and predicted phases of these elements, in the same method. Most of those were relaxed by a learned potential and then loosely by DFT, which in a few left the potential's cell as it was.", "A label such as F1 counts that element's sites, in the structure's order.", "The gap of a halide in r²SCAN is typically 25 to 35% too narrow, by our tests."], "values": {"formation_energy_eV_per_atom": -1.816, "energy_above_hull_meV_per_atom": 345, "cohesive_energy_eV_per_atom": 4.41, "band_gap_eV": 7.39, "gap_is_direct": true, "least_direct_gap_eV": 7.39, "density_g_per_cm3": 2.81, "volume_Å3_per_atom": 15.24, "magnetic_order": "none", "dimensions_of_bonding": 3, "is_polar": false, "nearest_neighbours_Å": {"C–F": 1.36, "B–C": 1.63, "B–Cl": 1.88, "Cs–F": 3.19}, "neighbours": {"Cs": "9 F (3 at 3.19, 3 at 3.23 and 3 at 3.30 Å) and 3 Cl at 3.64 Å [3 more F at 3.86 Å]", "B": "3 C at 1.63 Å and 1 Cl at 1.88 Å", "C": "3 F at 1.36 Å and 1 B at 1.63 Å", "Cl": "1 B at 1.88 Å and 3 Cs at 3.64 Å", "F1, F2 and F3": "1 C at 1.36 Å and 1 Cs at 3.19 to 3.30 Å"}, "lowest_mixture_of_other_formulas": [{"formula": "CF4", "space_group": "C2/c", "share_of_atoms": 0.417, "formation_energy_eV_per_atom": -2.006, "structure_is_from": "the Materials Project"}, {"formula": "CsBF4", "space_group": "Pnma", "share_of_atoms": 0.4, "formation_energy_eV_per_atom": -3.261, "structure_is_from": "the Materials Project"}, {"formula": "C", "share_of_atoms": 0.1}, {"formula": "CCl4", "space_group": "C2/c", "share_of_atoms": 0.083, "formation_energy_eV_per_atom": -0.247, "structure_is_from": "the Materials Project"}], "energy_above_that_mixture_meV_per_atom": 345}, "structure": {"cell": {"a": 9.706}, "sites": [["Cs", "4a", 0.0551, 0.0551, 0.0551], ["B", "4a", 0.508, 0.508, 0.508], ["C", "12b", 0.0097, 0.9289, 0.6473], ["Cl", "4a", 0.6198, 0.6198, 0.6198], ["F", "12b", 0.0131, 0.7418, 0.9497], ["F", "12b", 0.0582, 0.3065, 0.8432], ["F", "12b", 0.0961, 0.1969, 0.3614]], "relaxed_in": "r²SCAN", "before_relaxation": {"source": "a measured one from the Crystallography Open Database", "space_group": "P2_13", "cell": {"a": 9.806}, "sites": [["Cs", "4a", 0.0478, 0.0478, 0.0478], ["B", "4a", 0.5126, 0.5126, 0.5126], ["C", "12b", 0.0175, 0.9269, 0.6418], ["Cl", "4a", 0.6222, 0.6222, 0.6222], ["F", "12b", 0.0047, 0.734, 0.9532], ["F", "12b", 0.0407, 0.3035, 0.8471], ["F", "12b", 0.0881, 0.1923, 0.3566]]}}, "measured": ["Measured at 294 K: a = 9.806 Å (Inorganic Chemistry, 1999; COD 4322245). The relaxed volume is 3.0% smaller. In the measured cell, the relaxed fractional coordinates put every atom within 0.18 Å of its measured place."], "notes_on_the_results": {"notes": ["DFT reaches this structure both by itself and after a learned potential has taken the relaxation's first steps. No distortion of lower symmetry was looked for, except any that an order of spins or orbitals brings, so the crystal may be unstable against one.", "The formation energy is relative to bcc Cs, α-rhombohedral B, graphite, Cl₂ molecules and F₂ molecules.", "No other structure of this formula was found to lie lower.", "No moments survive from a start with parallel spins.", "The band gap is direct, at Γ. The valence bands are as high at R, to within 0.01 eV."]}, "run_times": {"relaxation_and_ground_state": ["The learned potential PET-MAD, first guess at the structure, which DFT may not use (60 atoms): 19 s on 4 vCPUs (AMD EPYC).", "r²SCAN single point, 3 runs (60 atoms): from 17 s to 18 s (both of those: 3×3×3 k-mesh, spin-polarised) on 16 vCPUs (AMD EPYC), summing to 52 s.", "r²SCAN relaxation, 2 runs (60 atoms, 7 steps): 20 s (2×2×2 k-mesh) and 28 s (3×3×3 k-mesh) on 16 vCPUs (AMD EPYC).", "r²SCAN single point with band energies, 2 runs (60 atoms, 3×3×3 k-mesh): 16 s (bands at 4 k-points) and 26 s (bands at 18 k-points) on 16 vCPUs (AMD EPYC).", "Together these used 39 vCPU-minutes."]}}